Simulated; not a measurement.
{"formula": "CdSe", "space_group": "P6_3mc", "property": "the elastic constants, and the bulk, shear and Young's moduli", "method": {"name": "small strains, starting from the crystal as relaxed in optB88-vdW", "program": "VASP 6.6.1", "run_in": "optB88-vdW", "as_run": ["VASP strained the relaxed crystal, in optB88-vdW."], "in_general": "The cell is strained slightly along each independent direction, its atoms are relaxed, and the elastic constants are read from the stresses, in the ground state's own method and magnetic order. The moduli are Hill's means for a dense polycrystal at 0 K. They say how a perfect crystal gives at first, and nothing of when it yields or breaks. Our DFT code, VASP or ABINIT gives the forces and stresses, and our own scripts fit the constants to them. Outside our DFT code they also relax the atoms, and they correct VASP's stress for its cutoff."}, "notes": ["VASP strained the relaxed crystal, in optB88-vdW."], "values": {"bulk_modulus_in_GPa": 47, "shear_modulus_in_GPa": 13, "Young's_modulus_in_GPa": 36}, "structure": {"cell": {"a": 4.363, "c": 7.136}, "sites": [["Cd", "2b", "1/3", "2/3", 0], ["Se", "2b", "1/3", "2/3", 0.375]], "relaxed_in": "optB88-vdW", "starting_structure": "a measured one from the Crystallography Open Database"}, "notes_on_the_results": {"notes": ["Elastic constants in GPa (atoms relaxed under strains of about 1%, x along a and y in the plane of a and b): C₁₁ = 65.6, C₁₂ = 40.9, C₁₃ = 34.1, C₃₃ = 75.8, C₄₄ = 11.2.", "A polycrystal, by Hill's mean: bulk modulus 47.3 GPa, shear modulus 13.2 GPa, Young's modulus 36.2 GPa, Poisson's ratio 0.37."]}, "run_times": {"this_calculation": ["The learned potential PET-OMat, finite-difference Hessian to precondition DFT's relaxation, 4 runs (4 atoms): 8 to 9 s each on 4 vCPUs (AMD EPYC), summing to 35 s.", "VASP, optB88-vdW relaxation in a fixed cell for the elastic constants, 4 runs (4 atoms, 3,179 k-points): from 2.1 min (2 steps) to 13 min (3 steps) on 16 vCPUs (AMD EPYC), summing to 29 min.", "Together these used 7.7 vCPU-hours."]}}